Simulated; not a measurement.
{"formula": "Ag5CuF8", "space_group": "I-4", "property": "magnetic ground state among collinear orders", "method": {"name": "r²SCAN", "program": "dft", "known_error": "On insulators without a U in our tests, it told rightly whether a magnet has a net moment or is an antiferromagnet in 124 of 135, missed measured ordered moments by 0.4 μB on average, and gave an order to 9 of 22 that really have none. Its competing phases and elements may have used one too. Put on one zero, their energies agreed within 0.13 meV per atom in nine of ten, but about one magnetic run in fifty ended in another state."}, "notes": ["The moments are spins alone, and a site's is that within a sphere whose radius is about 0.4 of its atom's shortest bond.", "A label such as Ag1 counts that element's sites, in the structure's order."], "caution": "Some of these results are doubtful; see the notes after them.", "structure": {"cell": {"a": 6.758, "c": 8.011}, "sites": [["Ag", "2a", 0, 0, 0], ["Ag", "8g", 0.0813, 0.2405, 0.6203], ["Cu", "2c", 0, 0.5, 0.25], ["F", "8g", 0.0495, 0.2252, 0.283], ["F", "8g", 0.0668, 0.3061, 0.9489]], "relaxed_in": "r²SCAN", "starting_structure": "a calculated one from the Alexandria database"}, "values": {"magnetic_order": "ferromagnetic", "kind_of_order_is_decided_in_this_method": false, "net_moment_μB_per_formula_unit": 2.0, "magnetisation_T": 0.13, "site_moments_μB": {"Ag1": 0.46, "Ag2": 0.05, "Cu": 0.74, "F1": 0.06, "F2": 0.09}, "list_of_orders": [{"order": "parallel spins", "energy_meV_per_magnetic_atom": 0}, {"order": "spins opposed in half of the Ag1–Cu pairs at 3.93 Å and all of the Ag1–Ag1 pairs at 6.24 Å", "energy_meV_per_magnetic_atom": 0.5}, {"order": "spins opposed in half of the Ag1–Cu pairs at 3.93 Å and none of the Ag1–Ag1 pairs at 6.24 Å", "energy_meV_per_magnetic_atom": 0.8}, {"order": "spins opposed in all of the Ag1–Cu pairs at 3.93 Å and none of the Ag1–Ag1 pairs at 6.24 Å", "energy_meV_per_magnetic_atom": 1.5}]}, "ground_state": {"method": "r²SCAN", "program": "dft", "energy_above_hull_meV_per_atom": 23}, "notes_on_the_results": {"notes": ["By their coarse meshes of k-points, the list's energies can be several meV off.", "The magnetic order is undecided, since the lowest states are too close to rank with confidence. One of them has opposed spins and no net moment, and the values are for another.", "This is the lowest state found from eight collinear starts. The list's distances and energies, per magnetic atom, are from rougher runs with fewer k-points, on the structure relaxed from parallel spins. With the full k-points, and relaxed only where that promised a gain, the best other state lies 0.5 meV per magnetic atom higher. The gap depends on the order: in r²SCAN and on the same k-points, another state, with opposed spins and no net moment, has a gap that is 0.12 eV wider. The list leaves out further states, from +1.2 up. The atoms that count as magnetic here are 1/5 of the Ag and all of the Cu.", "Without a U, the gap in r²SCAN of a compound with moments on an open d shell can be several times too narrow."]}}